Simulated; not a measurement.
{"property": "binding energies and charge levels of a defect pair", "host": "silicon", "formula": "Si", "space_group": "Fd-3m", "defect": "S on a site of Si next to Sb on a site of Si", "symbol": "S_Si–Sb_Si", "method": "The defects' values and the gaps are calculated by DFT, and not measured. The main ones are the hybrid HSE06's, with r²SCAN's beside them where those were obtained. The program is the DFT code, a plane-wave PAW code, at 420 eV, with one mean-value k-point in each supercell. In every functional the cell is held at r²SCAN's lattice, and the host's sites and the distances between them are r²SCAN's. At each charge r²SCAN relaxed many starts in the small cell (sites, bonds made or broken, spins and random moves), and the best of those in the main cell. HSE06 then relaxed the best few at the charges that might be stable, with further starts where a carrier might settle on one atom. In the main cell the lowest states' energies add r²SCAN's change from that k-point to a 2×2×2 mesh. Charged cells have Kumagai and Oba's correction (Phys. Rev. B 89, 195205), by our own code, with the static permittivity. Band edges are the perfect crystal's in the same functional, a hybrid's from a coarse mesh plus r²SCAN's change to a fine one, and they aren't shifted to the measured gap. As a check of the size, r²SCAN's lowest structures were relaxed again in the large cell. There is no spin–orbit coupling, dispersion term or vibrational energy. Each run's spin is collinear and fixed. Open shells with no net spin were tried only on dangling bonds in a covalent crystal, or where some moments had turned over by themselves. Holes on separate anions were mostly tried only with parallel spins, so their net spin is undecided.", "known_error": "Against 60 measured levels of pairs, most of them in Si and none a deep one in an oxide, this method's HSE06 missed by 0.09 eV on average and by at most 0.42, so close levels or spins may be in the wrong order, and 14 of the 60 came out metastable or at or beyond a band's edge. Against 18 measured binding energies HSE06 missed by 0.21 eV on average and by at most 0.74, nearly always binding too strongly. Other functionals' values weren't checked against measurements. Levels in wide-gap oxides and nitrides are probably less sure, since they move with the share of exact exchange. The large cell moved about 95% of r²SCAN's levels and bindings by 0.09 eV or less, though it tends to move a layered host's further. Searching 61 defects again, with three times the random moves, found a lower state in HSE06 for 5 of them, by 0.2 to 0.5 eV, and at 7 of 183 stable charges.", "definitions": "The two parts are nearest neighbours of their kinds of site, and an interstitial lies beside its partner or on an atom beside it. A binding energy is the separate parts' energy less the pair's, so it's positive where they attract. At a fixed charge the parts share it in the cheapest way that their counted states allow, which may leave a hole (h⁺) or an electron (e⁻) to the crystal. At a given Fermi level each has its own stable charge, and electrons come and go at that level. A neutral defect is the lowest of its neutral state and its charged ones with their carriers given to the crystal, at the band's edge or self-trapped. Each charge has the lowest sites, shape and spin that were found for it, so a level may join states on unlike sites. Levels are thermodynamic. Stable charges, structures and unlabelled values are HSE06's. A level at or just beyond an edge is of a localised state, and may lie inside the real gap, above all where HSE06's is too narrow. Another functional's values are for the same charges, from its own valence band, and may lie outside its own gap. They're left out where no such state was obtained in it, or its lowest isn't counted. A state isn't counted if a carrier has over 30% of its weight spread on the far half of the atoms, so shallow, hydrogen-like levels are missing, and such a donor or acceptor shows as charged across the gap. Nor is one in which the host breaks down at an extreme charge, by joining its anions with more holes than the parts bring or by further atoms leaving their sites, though most that have a milder charge's shape do count, as do most pairs with v_O at +2. Such states weren't searched in full. A state's energy is its cell's less the perfect cell's, with its electrons exchanged at the valence band's top and no reservoir for its atoms. Its nearest atoms are in Å from its middle. An atom's moment is the spin in its share of the cell, which can be a neighbour's dangling bond's. A small v is a vacancy.", "notes_with_values_in_HSE06_unless_they_name_another_method": [], "band_gap_eV": {"HSE06": 1.14, "r2SCAN": 0.77}, "binding_energies": {"at_fixed_charge": [{"reaction": "S_Si(0) + Sb_Si(+1) → S_Si–Sb_Si(+1)", "binding_eV": {"HSE06": 1.03, "r2SCAN": 0.86, "r2SCAN_in_the_large_cell": 0.86}}, {"reaction": "S_Si(0) + Sb_Si(+1) + e⁻ → S_Si–Sb_Si(0)", "binding_eV": {"HSE06": 1.12}}], "by_fermi_level_in_HSE06": [{"fermi_level": "the valence band's top", "reaction": "S_Si(+2) + Sb_Si(+1) + 2 e⁻ → S_Si–Sb_Si(+1)", "binding_eV": {"HSE06": -0.41}}, {"fermi_level": "mid-gap", "reaction": "S_Si(+1) + Sb_Si(+1) + e⁻ → S_Si–Sb_Si(+1)", "binding_eV": {"HSE06": 0.7}}, {"fermi_level": "the conduction band's bottom", "reaction": "S_Si(0) + Sb_Si(+1) + e⁻ → S_Si–Sb_Si(0)", "binding_eV": {"HSE06": 1.12}}], "between_neutral_defects_in_HSE06": {"binding_eV": {"HSE06": 1.12}, "with_their_carriers_in_the_crystal": ["Sb_Si(+1)"]}}, "stable_charges_in_HSE06": [1, 0], "charge_transition_levels": [{"transition": "(+1/0)", "above_valence_band_eV": {"HSE06": 1.06, "r2SCAN": 0.72, "r2SCAN_in_the_large_cell": 0.69}, "below_conduction_band_in_HSE06_eV": 0.09}], "parts_alone": {"S_Si": {"stable_charges_in_HSE06": [2, 1, 0], "charge_transition_levels": [{"transition": "(+2/+1)", "above_valence_band_eV": {"HSE06": 0.54, "r2SCAN": 0.22, "r2SCAN_in_the_large_cell": 0.22}, "below_conduction_band_in_HSE06_eV": 0.61}, {"transition": "(+1/0)", "above_valence_band_eV": {"HSE06": 0.91, "r2SCAN": 0.58, "r2SCAN_in_the_large_cell": 0.57}, "below_conduction_band_in_HSE06_eV": 0.24}]}, "Sb_Si": {"stable_charges_in_HSE06": [1], "charge_transition_levels": []}}, "states": [{"method": "HSE06, with r²SCAN's change to the finer mesh in its energy", "charge": 3, "stable_for_fermi_levels_eV": null, "net_spin_μB": 0, "structure": "One Sb lies on a 4-fold site of Si, with 3 Si at 2.56 Å and 1 S at 2.66 Å. One S lies on a 4-fold site of Si, with 3 Si at 2.40 to 2.41 Å and 1 Sb at 2.66 Å. Those two atoms are 2.66 Å apart.", "energy_eV": {"HSE06": -6117.367}, "of_which_Kumagai_Oba_correction_eV": 1.07}, {"method": "HSE06, with r²SCAN's change to the finer mesh in its energy", "charge": 2, "stable_for_fermi_levels_eV": null, "net_spin_μB": 1, "structure": "One S lies 0.40 Å from a 4-fold site of Si, with 3 Si at 2.32 Å and 1 Sb at 2.97 Å. One Sb lies on a 4-fold site of Si, with 3 Si at 2.53 Å and 1 S at 2.97 Å. Those two atoms are 2.97 Å apart. Its largest moments, in μB, are 0.47 on Sb and 0.14 on S.", "energy_eV": {"HSE06": -6117.784}, "of_which_Kumagai_Oba_correction_eV": 0.51}, {"method": "HSE06, with r²SCAN's change to the finer mesh in its energy", "charge": 1, "stable_for_fermi_levels_eV": [0.0, 1.06], "net_spin_μB": 0, "structure": "One S lies between the sites, with 3 Si at 2.28 to 2.29 Å. One Sb lies on a 4-fold site of Si, with 3 Si at 2.54 to 2.55 Å and 1 S at 3.23 Å. A 4-fold site of Si is empty, 1.02 Å from the S and 2.21 Å from the Sb. Those two atoms are 3.23 Å apart.", "energy_eV": {"HSE06": -6117.927}, "of_which_Kumagai_Oba_correction_eV": 0.151, "nearest_atoms": ["S -0.82 0.82 0.82", "Sb 1.05 -1.05 -1.05", "Si -1.68 1.69 -1.11", "Si 1.11 1.69 1.68", "Si -1.68 -1.11 1.68", "Si 2.60 -2.60 0.25", "Si -0.25 -2.60 -2.60", "Si 2.59 0.25 -2.59", "Si -0.26 3.03 3.03", "Si -3.03 3.03 0.26", "Si -3.03 0.25 3.03"]}, {"method": "HSE06, with r²SCAN's change to the finer mesh in its energy", "charge": 0, "stable_for_fermi_levels_eV": [1.06, 1.14], "net_spin_μB": 1, "structure": "One S lies 0.99 Å from a 4-fold site of Si, with 3 Si at 2.30 to 2.31 Å. One Sb lies on a 4-fold site of Si, with 3 Si at 2.54 Å and 1 S at 3.19 Å. Those two atoms are 3.19 Å apart. Its largest moments, in μB, are 0.10 on Si and 0.10 on Si.", "energy_eV": {"HSE06": -6116.869}, "of_which_Kumagai_Oba_correction_eV": 0, "nearest_atoms": ["S -0.92 -0.92 0.92", "Sb 0.92 0.92 -0.92", "Si -1.82 1.01 1.81", "Si -1.82 -1.81 -1.01", "Si 1.01 -1.82 1.82", "Si -0.37 2.47 -2.47", "Si 2.47 -0.37 -2.47", "Si 2.47 2.47 0.37", "Si -0.37 -3.15 3.15", "Si -3.15 -3.15 0.37", "Si -3.15 -0.37 3.15"]}, {"method": "HSE06, with r²SCAN's change to the finer mesh in its energy", "charge": -1, "stable_for_fermi_levels_eV": null, "net_spin_μB": 0, "structure": "One S lies 0.95 Å from a 4-fold site of Si, with 3 Si at 2.32 Å. One Sb lies on a 4-fold site of Si, with 3 Si at 2.54 Å and 1 S at 3.16 Å. Those two atoms are 3.16 Å apart.", "energy_eV": {"HSE06": -6115.571}, "of_which_Kumagai_Oba_correction_eV": 0.025}], "search": {"charges_tried": [-3, -2, -1, 0, 1, 2, 3, 4, 5], "r2SCAN_relaxations_in_the_small_cell": 446, "r2SCAN_relaxations_in_the_main_cell": 31, "HSE06_relaxations": 9}, "host_crystal": {"lattice": "relaxed in r²SCAN", "primitive_cell_Å": ["0.0000 2.7221 -2.7221", "-2.7221 -2.7221 0.0000", "0.0000 2.7221 2.7221"], "atoms_Å": ["Si -2.0415 0.6805 -2.0416", "Si -0.6805 2.0416 2.0416"], "static_permittivity_in_r2SCAN_xx_yy_zz": [11.7, 11.7, 11.7], "supercells": {"small": {"atoms": 64, "nearest_image_Å": 10.9}, "main": {"atoms": 216, "nearest_image_Å": 16.3, "matrix": [[-3, -6, -3], [-3, 0, 3], [-3, 0, -3]], "k_point": [0.23, -0.23, -0.25]}, "large": {"atoms": 512, "nearest_image_Å": 21.8}}}, "run_times": ["search of many r²SCAN relaxations, four at a time, in the small cell, 13 runs (64 atoms): 256 to 1,033 s each on 16 vCPUs (AMD EPYC).", "r²SCAN relaxation, in the main cell, 35 runs: 70 to 370 s each on 8 vCPUs (AMD EPYC, Intel Xeon).", "HSE06 band edges, in the primitive cell (2 atoms): 7 s on 32 vCPUs (AMD EPYC).", "r²SCAN band edges, in the primitive cell, 2 runs (2 atoms): 6 to 14 s each on 32 vCPUs (AMD EPYC).", "HSE06 relaxation, in the main cell, 10 runs: 7 to 17 s each on one H100.", "r²SCAN single point, in the main cell on 2×2×2 k-points, 17 runs: 87 to 282 s each on 16 vCPUs (AMD EPYC).", "r²SCAN single point, in the main cell, 5 runs: 57 to 167 s each on 8 vCPUs (AMD EPYC).", "r²SCAN relaxation, in the large cell: 113 s on 32 vCPUs (AMD EPYC).", "r²SCAN relaxation, in the large cell, 5 runs: 9 to 21 s each on one H100."]}